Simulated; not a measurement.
{"formula": "CH2N4", "space_group": "P1", "property": "lattice thermal conductivity", "of": {"temperature_K": 300}, "method": {"name": "the phonons' Boltzmann equation by relaxation times, with three-phonon and isotope scattering, and wave-like tunnelling between branches, on forces from r²SCAN+rVV10", "program": "The DFT code and phono3py 4.13, with our own scripts for the force constants", "known_error": "In our tests near 300 K, some in PBEsol, crystals that were too anharmonic for this method or had imaginary modes came out at 0.3 to 4 times the measured value."}, "notes": ["Hydrogen's zero-point motion is large, and its effect on the force constants is left out. An element's sites are numbered in the order in which the structure lists them.", "Wavevectors q are in the reciprocal axes of the conventional cell.", "The remaining notes are on the crystal's structure and ground state.", "In a crystal of molecules, the gap in r²SCAN+rVV10 was typically 35 to 45% narrower than by G₀W₀ in our tests."], "caution": "Some of these results are doubtful; see the notes after them.", "structure": {"cell": {"a": 3.505, "b": 4.674, "c": 4.889, "alpha": 107.9, "beta": 107.6, "gamma": 98.49}, "sites": [["C", "1a", 0, 0, 0], ["H", "1a", 0.1217, 0.1305, 0.4937], ["H", "1a", 0.7945, 0.7685, 0.8949], ["N", "1a", 0.1347, 0.1655, 0.8563], ["N", "1a", 0.1579, 0.1718, 0.3014], ["N", "1a", 0.3786, 0.4423, 0.0782], ["N", "1a", 0.3929, 0.4483, 0.3467]], "relaxed_in": "r²SCAN+rVV10", "starting_structure": "a measured one from the Crystallography Open Database"}, "values": {"conductivity_W_per_m_K": null}, "ground_state": {"method": "r²SCAN+rVV10", "program": "dft", "energy_above_hull_meV_per_atom": 330, "magnetic_order": "none"}, "notes_on_the_results": {"notes": ["The conductivity isn't settled, since the fitted force constants give imaginary phonons, among them a long sound wave of 11i cm⁻¹ at q = (1/12, −1/12, 0) (in the Brillouin zone of P1), with 80% of its kinetic energy on N (20% on N2 and 20% on N4) and 17% on C, so the crystal may be unstable at 0 K in this method, though the error from the fit or the k-points can be as large in a soft mode.", "With the imaginary modes simply left out, phono3py gives 2.5 W/(m K) at 300 K, as a mean over directions, with principal values from 0.90 to 4.6. That is by relaxation times and tunnelling, and without four-phonon scattering. It may be far off, and counts as no value. In our test in DFT, five real crystals with modes of up to 110i cm⁻¹ came out at 0.3 to 1.9 times their measured conductivities.", "In its harmonic spectrum, by frozen waves, a mode at Γ or on the zone's boundary is too soft, beside the calculation's noise, to be sure of its frequency or that it's real.", "The remaining notes are on the crystal's structure and ground state.", "Its volume ends 8% smaller than in the measured structure from which it began. The calculation leaves out thermal and zero-point expansion."]}, "run_times": {"this_property": ["Drawing of randomly displaced supercells: 2 s on 4 vCPUs (Intel Xeon).", "r²SCAN+rVV10 single point, 298 runs: from 4 s (21 atoms, 12 k-points) to 25 s (28 atoms, 18 k-points) on 4 vCPUs, summing to 41 min.", "r²SCAN+rVV10 single point, 2 runs (35 atoms, 18 k-points): 5 to 6 s each on 16 vCPUs.", "r²SCAN DFPT permittivity and Born charges with their ground state (7 atoms, 144 k-points, further k-points of its own for the field's response): 5 s on 16 vCPUs (AMD EPYC).", "phono3py, harmonic phonons, after a fit of force constants to given forces (7 atoms, 1,573 q-points): 4.2 min on 16 vCPUs (AMD EPYC).", "phono3py, phonon Boltzmann transport by relaxation times with three-phonon scattering, after a fit of force constants to given forces (7 atoms, 1,573 q-points): 15 min on 16 vCPUs (AMD EPYC).", "Together these used 7.9 vCPU-hours."]}}